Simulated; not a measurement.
{"formula": "Rb2MoBrCl6", "space_group": "P1", "property": "effective masses", "method": {"name": "r²SCAN+U+rVV10 without spin–orbit coupling or phonons, as the bare bands' conductivity masses, averaged over each edge's carriers at 300 K", "program": "The DFT code and BoltzTraP2 26.3.1"}, "notes": ["A carrier's mass is the harmonic mean over directions.", "The distance to the next band is the least at one k-point, among the states within 0.1 eV of the edge.", "A density-of-states mass is that of one band with both spins which would hold as many carriers.", "The moments are held in their order, which a real crystal may have lost at 300 K. Another order, even of nearly the same energy, can halve or double a heavy mass.", "These masses can depend strongly on the U, and with the same U two codes differed by a quarter in one of our tests. Real carriers in such a crystal may hop as small polarons, which are left out.", "Coordinates of k are in the reciprocal axes of the conventional cell.", "The remaining notes are on the crystal's structure and ground state.", "r²SCAN+U+rVV10 can choose the wrong magnetic order, or give one to a crystal that really has none."], "caution": "Some of these results are doubtful; see the notes after them.", "values": {"electron_mass_mₑ": 14, "electron_masses_by_direction_mₑ": {"at 11° from the normal to the ab plane": 6.3, "at 8° from [1−10]": 24, "at 17° from [110]": 49}, "electron_density_of_states_mass_mₑ": 9.2, "effective_density_of_conduction_states_at_300_K_per_cm3": 7e+20, "conduction_bottom_at": "zone-boundary point k = (0, 0.5, −0.5)", "distance_to_the_next_conduction_band_of_its_spin_eV": 0.46, "distance_to_the_conduction_bottom_of_the_other_spin_eV": 1.7, "hole_mass_mₑ": 7.5, "hole_masses_by_direction_mₑ": {"at 14° from the normal to the bc plane": 4.5, "at 12° from [01−1]": 7.8, "at 23° from [1−1−1]": 21}, "hole_density_of_states_mass_mₑ": 5.8, "effective_density_of_valence_states_at_300_K_per_cm3": 3.5e+20, "valence_top_at": "zone-boundary point k = (0, 0.5, 0)", "distance_to_the_next_valence_band_of_its_spin_eV": 0.08, "distance_to_the_valence_top_of_the_other_spin_eV": 0.48}, "structure": {"cell": {"a": 6.136, "b": 6.641, "c": 8.073, "alpha": 90.15, "beta": 71.46, "gamma": 89.67}, "sites": [["Rb", "1a", 0, 0, 0], ["Rb", "1a", 0.315, 0.452, 0.2884], ["Mo", "1a", 0.5346, 0.9154, 0.5465], ["Br", "1a", 0.9003, 0.5076, 0.0869], ["Cl", "1a", 0.1879, 0.7315, 0.6423], ["Cl", "1a", 0.333, 0.2191, 0.6469], ["Cl", "1a", 0.5731, 0.8829, 0.833], ["Cl", "1a", 0.4731, 0.9542, 0.2661], ["Cl", "1a", 0.7361, 0.6099, 0.4606], ["Cl", "1a", 0.8841, 0.0914, 0.4402]], "relaxed_in": "r²SCAN+U+rVV10 (U = 2.7 eV on Mo)", "starting_structure": "a calculated one from the Alexandria database"}, "ground_state": {"method": "r²SCAN+U+rVV10", "program": "dft", "energy_above_hull_meV_per_atom": 141, "magnetic_order": "ferromagnetic", "kind_of_order_is_decided_in_this_method": false}, "notes_on_the_results": {"notes": ["HSE06 puts the valence top near k = (0.04, −0.39, 0.34), so the holes' masses may differ from these.", "The gap of these bands, 0.55 eV, is well under HSE06's, 1.05, so their edges may be other states than the real ones, or have other shapes.", "The remaining notes are on the crystal's structure and ground state.", "The crystal's relaxation moved far from the starting structure.", "The magnetic order is undecided, since the lowest states are too close to rank with confidence.", "The gap in r²SCAN+U+rVV10 may be too narrow, but a U on Mo or W can also open a gap in a crystal that is really a metal."], "on_the_method": {"known_error": "We have no test on magnets or on bands as narrow as its electrons' and holes', whose masses depend strongly on the functional and the U, and whose real carriers often hop as small polarons."}}, "run_times": {"this_property": ["r²SCAN+U+rVV10 single point with band energies, 5 runs (10 atoms, 144 k-points, spin-polarised): from 30 s (bands at 100 k-points) to 2.1 min (bands at 320 k-points) on 16 vCPUs (Intel Xeon), summing to 6.6 min.", "BoltzTraP2, band interpolation and Boltzmann transport (10 atoms, 4 bands, 365 irreducible k-points): 4 s on 4 vCPUs (AMD EPYC).", "Together these used 1.8 vCPU-hours."]}}